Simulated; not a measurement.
{"fragment": "Al", "formula": "Al", "covered_by": "Al*, 13 in the cell, or 14.3 a nm²", "face": "CoAl(110)", "about": "Part of a network of reactions for the thermal atomic layer deposition of CoAl on itself. The slab was cut from the crystal at rev-vdW-DF2's lattice (a = 2.839 Å), and is 6.2 Å thick, with its lowest 50% of atoms held and Al and Co outermost. It's the face that NiAl and RhAl have lowest in rev-vdW-DF2, and its surface energy is 5% above that of CoAl's own lowest, (210), at the middle of the film's range of chemical potentials. In rev-vdW-DF2's tests of this slab with Cl, CO and an adatom, a finer k-mesh than the energies' moved an energy of adsorption by up to 0.02 eV (0.8%), a wider cell (where the site was the same) by 0.006 eV (0.3%), and more held layers by 0.04 eV (1.9%), where the percentages are of those energies' mean size. The clean slab has no moment in rev-vdW-DF2, but r²SCAN+rVV10 has a magnetic state that is 41 meV an atom lower, which isn't used.", "method": "Plane-wave PAW DFT in our DFT code. rev-vdW-DF2 made the structures and vibrations, from starts that learned potentials proposed, and r²SCAN+rVV10, optB88-vdW and RPBE are single points on those structures. optB88-vdW is close kin to rev-vdW-DF2, so their agreement shows little. RPBE has no dispersion, so it binds large fragments too weakly, to the slab and to each other. A star marks what is adsorbed. Energies are electronic, with no zero-point energy unless they say so. PET-MAD ran with D3 dispersion. The slab is Al32Co32, with its lowest 32 atoms held, in a cell of 0.91 nm² by 22.5 Å, with a dipole correction. Its k-mesh is 2×2 shifted for structures and 3×3 shifted for energies, which are extrapolated from a Gaussian smearing of 0.2 eV. Each energy had a search for lower electronic states. rev-vdW-DF2's also tested for a magnet, and the other methods have spin only where it found one. In a bond or a structure the slab's atoms are marked (s) and the layer's (l), and z is from the slab's highest atom under the layer alone. Atoms count as bonded within 1.22 times the sum of their covalent radii plus 0.1 Å, and hollows of different stacking aren't told apart. Wavenumbers are with the slab held still, so by the reduced mass the stretch of a bond to one of its atoms is too low, by up to about half where that atom is much the lighter. The layer is held still too, so the stretch of a heavy atom's bond to one of its light atoms can be several times too low. The layer serves as the surface. Its atoms stay near their places in the lowest arrangement found in which all touch the slab, and none of the slab's moves by over about 1.8 Å. Each energy is taken against that layer alone. Whatever the equation names is added to the whole layer. Whether such a layer would form, or last at a process's temperature, isn't tested here.", "the_layer_alone_in_rev-vdW-DF2": {"copies_by_their_bonds": {"Al to 2 Al and 2 Co": 8, "Al to 2 Al": 3, "no bond to the slab": 2}, "contacts_of_bonding_length_between_copies": {"Al–Al": 30}}, "known_errors": ["Against 9 binding energies of H, O and small molecules on Ru, Rh and Ir, derived from measurements, the mean absolute error was 0.33 eV (29% of the mean size) in rev-vdW-DF2, 0.49 (43%) in r²SCAN+rVV10, 0.33 (29%) in optB88-vdW and 0.29 (25%) in RPBE. In rev-vdW-DF2, all of them were too strong. RPBE's error is mostly that of NH₃ and two alkanes, which it binds too weakly or not at all. In rev-vdW-DF2, 7 differences between them of over 0.2 eV (0.61 on average) were 25% off, and 100% had the right sign. So rev-vdW-DF2 missed our pass mark (0.2 eV and 25%, with differences under 50% off and 85% right in sign). Trends between faces are barely tested. No measured case had a halogen, a precursor or a large ligand, or was on Mo or a compound.", "That check is of clean faces. Among spectators only two values were checked, water's binding among O on Ru and CO's barrier to burning among O on Rh (with 0.44 of a layer, against the measured 0.5), and the mean absolute error was 0.18 eV (20% of the mean size) in rev-vdW-DF2, 0.33 (37%) in r²SCAN+rVV10, 0.18 (21%) in optB88-vdW and 0.27 (30%) in RPBE. These are too few for a pass.", "A lower arrangement may exist. A fragment that is no step's reactant has seldom had such a start.", "Of 161 random states and tops on covered faces, a search twice as long from another seed found one lower by over 0.1 eV for 29 (18%), by 1.12 eV at most, and only a higher one for 25. It found one for 1 of the 2 that had none.", "In 14 random cases with no spin in the narrower cells, VASP's r²SCAN+rVV10 gave the saddles' heights over their two ends within 0.008 eV of this program's on average (1.0% of their mean size), and 0.04 eV at worst."], "search": "The learned potential PET-MAD relaxed 32 starts. Another learned potential relaxed the lowest again, with more starts. DFT relaxed 3 of the proposed structures.", "reaction": "Al(solid) → Al*", "its_energy_eV": {"covered": {"rev-vdW-DF2": 0.04, "r²SCAN+rVV10": 0.0, "optB88-vdW": 0.11, "RPBE": -0.01, "range": "0.12 eV, of values near zero (0.11 eV without RPBE)", "signs": "too near zero to tell"}, "clean": {"rev-vdW-DF2": -0.56, "r²SCAN+rVV10": -0.54, "optB88-vdW": -0.6, "RPBE": -0.34}}, "rise_from_the_clean_face_eV": {"rev-vdW-DF2": 0.6, "r²SCAN+rVV10": 0.54, "optB88-vdW": 0.71, "RPBE": 0.33, "range": "0.38 eV, 70% of their mean size (0.17 eV without RPBE)", "signs": "agree"}, "in_rev-vdW-DF2": {"bonded": "Al to 8 Al", "bonded_on_the_clean_face": "Al to 2 Al and 2 Co", "bonds_to_the_slab_Å": {"Al1–Al(l)": [2.68, 2.68, 2.68, 2.68, 2.86, 2.86], "Al1–Al(s)": [3.05, 3.05]}, "bader_charge_e": -0.07, "work_function_eV": {"the_layer_alone": 4.09, "with_it": 3.92}, "wavenumbers_cm-1": "121 220 259", "structure_Å": "Al1 0.00 0.00 2.64; Al(s) -0.80 -1.13 -0.07; Al(s) 0.80 1.13 -0.07; Al(l) -1.64 -2.32 2.32; Al(l) 1.04 -2.39 2.01; Al(l) 1.64 2.32 2.31; Al(l) 2.60 -0.18 2.01; Al(l) -2.60 0.18 2.01; Al(l) -1.04 2.39 2.01"}, "run_times": ["a search for a fragment's layers with the learned potential PET-MAD (84 atoms): 1,540 s on 16 vCPUs (AMD EPYC).", "anneals by molecular dynamics, and relaxations with a learned potential, and not DFT (77 atoms): 107 s on one shared H100.", "relaxations with a learned potential, and not DFT, 2 runs (77 to 78 atoms): 1 to 3 s each on one shared H100.", "rev-vdW-DF2 relaxation of a slab in our DFT code, 8 runs (77 to 78 atoms): 24 to 61 s each on 16 vCPUs (AMD EPYC, Intel Xeon).", "rev-vdW-DF2 single point on a slab in our DFT code, with a search for lower electronic states, 3 runs (77 to 78 atoms): 17 to 384 s each on 16 vCPUs (AMD EPYC, Intel Xeon).", "a search for a fragment's poses with the learned potential PET-MAD (78 atoms): 57 s on 16 vCPUs (AMD EPYC).", "r²SCAN+rVV10 single point on a slab in our DFT code, with a search for lower electronic states, 2 runs (77 to 78 atoms): 88 to 134 s each on 16 vCPUs (AMD EPYC).", "optB88-vdW single point on a slab in our DFT code, with a search for lower electronic states, 2 runs (77 to 78 atoms): 33 to 40 s each on 16 vCPUs (AMD EPYC).", "RPBE single point on a slab in our DFT code, with a search for lower electronic states, 2 runs (77 to 78 atoms): 22 to 56 s each on 16 vCPUs (AMD EPYC, Intel Xeon).", "rev-vdW-DF2 force constants of an adsorbate by finite differences in our DFT code (78 atoms): 92 s on 16 vCPUs (AMD EPYC)."]}